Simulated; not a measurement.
{"formula": "Ca7NbSi2N9", "space_group": "P2_1/m", "property": "orbital make-up of the electronic states", "method": {"name": "r²SCAN, with Löwdin's projections of the states", "program": "our DFT code", "known_error": "In our tests on 61 crystals, our DFT code and VASP agreed within 0.05 eV on a centre and 1 point on a share nine times in ten, but another choice of orbitals often changes a share by 10 to 60% of itself, and typically moves a centre by 0.1 eV, or by 0.3 for an early metal's d and 0.7 for a metal's p."}, "notes": ["Our DFT code projects the states on free atoms' orbitals, made orthogonal by Löwdin's method, and our own script averages over energy, so counts and shares are approximate.", "A shell's centre is the mean energy of the middle 80% of its filled states, over all its element's atoms, and its marks are the means around their 10% and 90% points. Its count includes its share of the bonds, so a formally empty shell has one too.", "What a shell has below the lowest energy that is counted, as in the 2s bands of N, O and F, is left out, so its count can be short.", "Energies are from the valence-band top, and states are counted down to −12 eV. A shell may have gaps between its marks, so its centre is a mean and needn't be a level. Weight in a distant band can pull a mark far out, and the centre too.", "The shares of the highest filled and the lowest empty state are means over any states that are degenerate with them. Those within 0.3 eV can differ, since a flatter band nearby can outweigh that state.", "The rest of the states lies in shells that aren't named, such as most elements' outer s, or in no orbital, as between the atoms. Most metals' empty p shells aren't projected on, so their neighbours' counts and shares take in part of that weight.", "The empty d shell of Ca is projected on for the shares, and not for the counts.", "The d shell of Ca is wide enough to take in part of the neighbours' states, so its weight in the filled states can be too high.", "The remaining notes are on the crystal's structure and ground state.", "The gap in r²SCAN is typically 20 to 30% too narrow, by our tests."], "values": {"filled_shells": {"Nb 4d": {"electrons_per_atom": 3.1, "centre_eV": -2.76, "lower_mark_eV": -3.8, "upper_mark_eV": -1.6}, "Si 3p": {"electrons_per_atom": 1.1, "centre_eV": -3.91, "lower_mark_eV": -4.8, "upper_mark_eV": -2.2}, "N 2p": {"electrons_per_atom": 4.6, "centre_eV": -1.97, "lower_mark_eV": -4.4, "upper_mark_eV": -0.6}}, "shares_within_0.3_eV_of_the_valence_band_top_percent": {"N 2p": 88, "Ca 3d": 9, "the rest": 3}, "shares_within_0.3_eV_of_the_conduction_band_bottom_percent": {"Ca 3d": 55, "Nb 4d": 25, "N 2p": 12, "Si 3p": 2, "the rest": 7}, "shares_of_the_highest_filled_state_percent": {"N 2p": 92, "Ca 3d": 4, "the rest": 3}, "shares_of_the_lowest_empty_state_percent": {"Ca 3d": 57, "Nb 4d": 23, "N 2p": 10, "Si 3p": 2, "the rest": 8}}, "structure": {"cell": {"a": 6.022, "b": 9.885, "c": 8.964, "beta": 92}, "sites": [["Ca", "2e", 0.0902, 0.25, 0.1987], ["Ca", "4f", 0.0691, 0.5781, 0.1691], ["Ca", "4f", 0.2488, 0.078, 0.5049], ["Ca", "4f", 0.4321, 0.5558, 0.8336], ["Nb", "2e", 0.7204, 0.25, 0.438], ["Si", "2e", 0.324, 0.25, 0.938], ["Si", "2e", 0.5411, 0.25, 0.7223], ["N", "2e", 0.2467, 0.25, 0.7412], ["N", "2e", 0.4431, 0.25, 0.3332], ["N", "2e", 0.62, 0.25, 0.9158], ["N", "4f", 0.1155, 0.5986, 0.6575], ["N", "4f", 0.2327, 0.1007, 0.0181], ["N", "4f", 0.3664, 0.6098, 0.3695]], "relaxed_in": "r²SCAN", "starting_structure": "a calculated one from the Materials Project"}, "ground_state": {"method": "r²SCAN", "program": "our DFT code", "energy_above_hull_meV_per_atom": 0, "magnetic_order": "none"}, "run_times": {"this_property": ["Our DFT code, r²SCAN single point with density of states, 2 runs (38 atoms, 36 k-points, 378-point k-mesh for the density of states): 64 s to 1.7 min each on 16 vCPUs (AMD EPYC).", "Of these, the runs added for the analysis of the shells (methods run: r²SCAN) used 17 vCPU-minutes.", "Of these, the runs added for the analysis of the band edges (methods run: r²SCAN) used 27 vCPU-minutes.", "A calculation may also rest on runs that weren't added for it."]}}